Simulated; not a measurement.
{"formula": "Ta2RhSe6", "space_group": "C2/m", "property": "optical response and colour of a metal", "method": {"name": "r²SCAN+rVV10", "program": "dft", "known_error": "In our tests on 21 metals, its reflectance near 633 nm missed the measured one by 4 percentage points in the median, but by 19 to 28 in copper, TiN and AuAl₂, and in an earlier test by 38 in VN."}, "notes": ["The spectrum is that of independent particles, without local fields or spin–orbit coupling. The free electrons' damping isn't calculated, but taken as 0.1 eV. The transitions between bands are smeared by 0.1 eV, and their lifetimes, which would smooth peaks and dips, are left out.", "A reflectance is a flat surface's at normal incidence, and the colour is that of its mirror reflection in daylight. They and ε are means over polarisations. The film is free-standing and has that mean ε, and the sunlight is AM1.5G. The sphere is far smaller than the wavelength, and a value for a range is a mean over photon energy.", "The lowest plasmon is taken as the first energy at which ε₁ rises through zero with an ε₂ under 2, or under 5 if that zero is sharp. The strongest peak of energy loss can lie far higher. Over 8 eV ε₁ often grazes zero, so the plasmon can be many eV wide, and another zero could have counted. Its energy hasn't been tested against measurement."], "caution": "Some of these results are doubtful; see the notes after them.", "structure": {"cell": {"a": 12.732, "b": 3.323, "c": 10.483, "beta": 117.08}, "sites": [["Rh", "2a", 0, 0, 0], ["Ta", "4i", 0.3226, 0, 0.7116], ["Se", "4i", 0.0049, 0, 0.2356], ["Se", "4i", 0.2144, 0, 0.1232], ["Se", "4i", 0.3391, 0, 0.4603]], "relaxed_in": "r²SCAN+rVV10", "starting_structure": "a calculated one from the Alexandria database"}, "values": {"unscreened_plasma_energy_of_free_electrons_eV": 2.48, "least_unscreened_plasma_energy_over_polarisations_eV": 0.51, "polarisation_of_plasmon_and_onset": "in the direction in which the crystal conducts best", "lowest_plasmon_eV": 20.84, "interband_onset_eV": null, "reflectance_percent": {"450 nm": 36, "550 nm": 35, "633 nm": 35, "650 nm": 36}, "permittivity_at_633_nm": {"ε1": 10, "ε2": 8.9}, "interband_ε2": {"0.5 eV": 11, "0.75 eV": 9.5, "1 eV": 6.9, "1.25 eV": 4.8, "1.5 eV": 5.9, "2 eV": 8.9, "3 eV": 9.9, "5 eV": 9.8}, "colour_CIELAB": {"L*": 66, "a*": 2, "b*": -1, "C*": 2}, "sunlight_absorbed_by_an_opaque_piece_percent": 63, "daylight_through_a_10_nm_film_percent": 42, "width_of_hyperbolic_range_eV": 0.51, "absorption_of_a_small_sphere_in_water_um2_per_um3": {"400 to 700 nm": 9.9, "700 to 1350 nm": 5.5}, "mean_interband_ε2_from_800_to_2500_nm": 7.1}, "ground_state": {"method": "r²SCAN+rVV10", "program": "dft", "energy_above_hull_meV_per_atom": 80, "magnetic_order": "none"}, "notes_on_the_results": {"notes": ["The free electrons' plasma energy is 2.48 eV (4.1 along b, 1.0 at 43° from c and 0.5 at 16° from a). The plasmon is given for light polarised in the direction in which the crystal conducts best. That polarisation's ε₁ first rises through zero at 1.22 eV, but with an ε₂ of 7.8 that is too damped to count as a plasmon. The lowest zero that is sharp, or has little loss, is the plasmon at 20.84 eV.", "Up to 8 eV, the mean ε₂ of the transitions between bands has local peaks of 13 at 0.4 eV, 11 at 3.9 eV and 10 at 5.2 eV. For light polarised in the direction in which the crystal conducts best, the ε₂ of the transitions between bands is already over 1 at 0.3 eV, the lowest energy that is looked at, so no onset is given. A clear window, in which it stays under 1 just above the plasmon, is looked for only where the plasmon lies under 5 eV.", "At 633 nm, by axis, ε is 5.7 + 8.2i along b, 10 + 5.6i at 18° from a and 14 + 13i at 45° from c. Depending on the polarisation, the reflectance runs from 32 to 43%, a contrast of 11 points.", "Between 0.5 and 5 eV, a small sphere of it in water absorbs with its most prominent peak at 1.17 eV, where its cross-section for each volume is 6.0 μm² per μm³ and ε is −1.4 + 8.3i for the polarisation that absorbs most. By 5 eV that cross-section has risen further, to 35. The sphere's plasmon needs ε₁ near −3.5 and a small ε₂.", "From 0.3 eV, the lowest energy that is looked at, to 0.81 eV the crystal is hyperbolic: ε₁ is negative for one polarisation and positive for another, and in both larger in size than ε₂. The loss matters least at 0.60 eV, where ε is −36 + 16i along b and 11 + 1.7i at 7° from a. Its upper end is set by the negative ε₁, and just beyond it ε is −12 + 12i along b.", "Local fields would change ε most for light polarised perpendicular to its layers. Its free electrons move almost only along one direction. Such a metal often opens a gap by a Peierls distortion, which needs a larger cell or less symmetry than the relaxation allows."]}, "run_times": {"this_property": ["r²SCAN+rVV10 single point with independent-particle optics (9 atoms, 400 k-points, 142 bands, k·p interpolation between the k-points): 28 s on 16 vCPUs (AMD EPYC)."]}}